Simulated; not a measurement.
{"formula": "SnMoO4", "space_group": "I4_1md", "property": "phonon spectrum", "method": {"name": "harmonic phonons by finite displacements in r²SCAN", "program": "The DFT code for the forces and phonopy 4.13 for the dynamical matrices, with our own scripts for the force constants, their interpolation and the sums", "known_error": "In our tests on crystals that r²SCAN makes magnetic metals, the highest optical frequency at Γ, without any longitudinal shift, was typically 4% from the measured one and at worst 19% (12 crystals), but it gave a stable ferromagnet (hcp Co) a large imaginary mode in two programs. Those tests had phonopy's usual interpolation, and not this one, which hasn't been tested against measurement. It's least sure for the softest sound waves, which it can make too stiff or too soft, and so for the displacements, above all in layers, chains or molecules."}, "notes": ["The force constants are from frozen waves at 4 distinct wavevectors, on a superlattice that is at least 11 Å across.", "The electrons are smeared by 0.15 eV, which weakens any anomaly that comes from the Fermi surface.", "The sums over the modes are given whether or not the crystal survives to each temperature, and leave out anharmonicity, thermal expansion, the electrons' part and the spins' part.", "The k-points can move a metal's low modes far: in our tests a denser mesh raised one by half in one metal, and made a large imaginary one real in another.", "The spectrum is that of this magnetic state, and weak moments that the real metal lacks could hide an instability.", "An instability that the Fermi surface causes between the calculated wavevectors could be missed, as could a weak one to a uniform strain.", "The Debye temperature is that of a Debye spectrum with the same mean frequency, and can lie far from the usual one, which rests on the sound waves.", "Wavevectors q are in the reciprocal axes of the conventional cell.", "The values leave out spin–orbit coupling.", "The remaining notes are on the crystal's structure and ground state.", "Without a U, r²SCAN can turn an insulating oxide or halide with moments into a metal.", "r²SCAN can give a metal moments that are too large, or that the real one lacks, and can choose the wrong order."], "caution": "Some of these results are doubtful; see the notes after them.", "structure": {"cell": {"a": 6.639, "c": 6.411}, "sites": [["Sn", "4a", 0, 0, 0], ["Mo", "4a", 0, 0, 0.5002], ["O", "8b", 0, 0.1931, 0.2509], ["O", "8b", 0, 0.1977, 0.7454]], "relaxed_in": "r²SCAN", "starting_structure": "a calculated one, made by putting other elements into a structure from the Materials Project or the Crystallography Open Database and relaxing it with the learned potential PET-OMat"}, "values": {"has_imaginary_modes": false, "highest_frequency_cm-1": 734, "optical_frequencies_at_gamma_cm-1": [124, 124, 142, 159, 211, 211, 246, 246, 268, 283, 298, 298, 310, 310, 311, 315, 385, 437, 448, 448, 468, 493, 493, 502, 512, 512, 518, 591, 611, 615, 615, 694, 734], "frequencies_at_zone_boundary_cm-1": {"q = (0, 0, 1)": [82, 82, 127, 127, 155, 155, 202, 202, 241, 241, 268, 268, 288, 288, 305, 305, 314, 314, 380, 380, 446, 446, 469, 469, 485, 485, 489, 489, 495, 495, 616, 616, 618, 618, 706, 706], "q = (1/2, 0, 1/2)": [95, 111, 135, 153, 163, 192, 201, 213, 223, 246, 249, 256, 272, 280, 280, 290, 295, 330, 344, 360, 443, 443, 450, 473, 485, 488, 499, 507, 514, 518, 579, 601, 614, 669, 690, 728], "q = (1/2, 1/2, 0)": [119, 119, 142, 142, 167, 167, 173, 173, 212, 212, 258, 258, 276, 276, 307, 307, 343, 343, 366, 366, 424, 424, 471, 471, 482, 482, 504, 504, 514, 514, 592, 592, 651, 651, 710, 710]}, "dispersion_cm-1": {"(ζ, 0, 0)": {"ζ = 0": [0, 0, 0, 124, 124, 142, 159, 211, 211, 246, 246, 268, 283, 298, 298, 310, 310, 311, 315, 385, 437, 448, 448, 468, 493, 493, 502, 512, 512, 518, 591, 611, 615, 615, 694, 734], "ζ = 1/2*": [63, 91, 140, 142, 144, 171, 180, 190, 209, 215, 262, 276, 278, 285, 302, 309, 315, 337, 353, 384, 430, 444, 457, 465, 487, 490, 502, 503, 505, 515, 586, 606, 616, 667, 681, 726], "ζ = 1": [82, 82, 127, 127, 155, 155, 202, 202, 241, 241, 268, 268, 288, 288, 305, 305, 314, 314, 380, 380, 446, 446, 469, 469, 485, 485, 489, 489, 495, 495, 616, 616, 618, 618, 706, 706]}, "(ζ, ζ, 0)": {"ζ = 0": [0, 0, 0, 124, 124, 142, 159, 211, 211, 246, 246, 268, 283, 298, 298, 310, 310, 311, 315, 385, 437, 448, 448, 468, 493, 493, 502, 512, 512, 518, 591, 611, 615, 615, 694, 734], "ζ = 1/4*": [68, 97, 113, 137, 137, 147, 168, 190, 192, 249, 257, 273, 279, 280, 296, 311, 328, 329, 334, 383, 430, 439, 459, 466, 490, 498, 502, 503, 512, 512, 591, 595, 622, 660, 682, 731], "ζ = 1/2": [119, 119, 142, 142, 167, 167, 173, 173, 212, 212, 258, 258, 276, 276, 307, 307, 343, 343, 366, 366, 424, 424, 471, 471, 482, 482, 504, 504, 514, 514, 592, 592, 651, 651, 710, 710]}, "(0, 0, ζ)": {"ζ = 0": [0, 0, 0, 124, 124, 142, 159, 211, 211, 246, 246, 268, 283, 298, 298, 310, 310, 311, 315, 385, 437, 448, 448, 468, 493, 493, 502, 512, 512, 518, 591, 611, 615, 615, 694, 734], "ζ = 1/2*": [95, 95, 113, 113, 197, 203, 212, 212, 222, 239, 250, 250, 267, 270, 280, 288, 288, 345, 345, 364, 447, 447, 460, 462, 489, 489, 500, 506, 506, 513, 594, 615, 615, 620, 694, 731], "ζ = 1": [82, 82, 127, 127, 155, 155, 202, 202, 241, 241, 268, 268, 288, 288, 305, 305, 314, 314, 380, 380, 446, 446, 469, 469, 485, 485, 489, 489, 495, 495, 616, 616, 618, 618, 706, 706]}}, "density_of_states": {"bin_width_cm-1": 40, "percent_of_modes": [0, 1, 4, 8, 8, 6, 10, 10, 6, 3, 3, 8, 17, 0, 5, 4, 3, 3, 2]}, "mean_frequency_cm-1": 371, "mean_frequency_by_element_cm-1": {"Sn": 208, "Mo": 242, "O": 444}, "debye_temperature_of_the_mean_frequency_K": 712, "widest_gap_cm-1": 60, "branch_groups": [{"branches": 20, "range_cm-1": [0, 385], "kinetic_energy_percent": {"O": 44, "Sn": 29, "Mo": 28}}, {"branches": 4, "range_cm-1": [424, 473], "kinetic_energy_percent": {"O": 93}}, {"branches": 6, "range_cm-1": [481, 519], "kinetic_energy_percent": {"O": 96}}, {"branches": 4, "range_cm-1": [579, 669], "kinetic_energy_percent": {"O": 96}}, {"branches": 2, "range_cm-1": [679, 734], "kinetic_energy_percent": {"O": 97}}], "zero_point_energy_meV_per_atom": 69.0, "vibrational_free_energy_meV_per_atom": {"50 K": 69, "100 K": 68, "200 K": 61, "298 K": 47, "600 K": -33, "1000 K": -193}, "vibrational_entropy_J_per_K_mol_atoms": {"50 K": 0.7, "100 K": 3.4, "200 K": 10.6, "298 K": 17.3, "600 K": 32.2, "1000 K": 44.3}, "isochoric_heat_capacity_J_per_K_mol_atoms": {"50 K": 1.8, "100 K": 6.6, "200 K": 14.5, "298 K": 18.8, "600 K": 23.1, "1000 K": 24.2}, "isochoric_specific_heat_at_298_K_J_per_g_K": 0.405, "mean_on_site_force_constant_N_per_m": {"Sn": 383, "Mo": 400, "O": 209}, "rms_displacement_along_one_axis_at_298_K_Å": {"Sn": 0.054, "Mo": 0.052, "O": 0.072}, "rms_displacement_along_one_axis_at_0_K_Å": {"Sn": 0.029, "Mo": 0.03, "O": 0.053}, "rms_displacement_by_axis_at_298_K_Å": {"Sn": {"c": 0.049, "perpendicular to c": 0.056}, "Mo": {"c": 0.048, "perpendicular to c": 0.055}, "O": {"c": 0.064, "perpendicular to c": 0.075}}}, "measured": ["Measured on SnMoO4 (P213): highest zone-centre phonon 911 cm⁻¹ (nanostructure, Raman)."], "ground_state": {"method": "r²SCAN", "program": "dft", "energy_above_hull_meV_per_atom": 72, "magnetic_order": "ferromagnetic"}, "notes_on_the_results": {"notes": ["For the interpolation, each force constant is shared among its pair's periodic images, with weights that fall as the seventh power of their distance, and the shares are then adjusted to meet Born and Huang's conditions of rotational invariance and zero stress. That leaves the modes at the superlattice's own wavevectors as they were calculated.", "The zone's boundary is listed only where a wave doubles the cell. The softest mode there has 58% of its kinetic energy on Sn, 32% on Mo and 11% on O, and moves the atoms mostly perpendicular to c. Sn moves furthest.", "It's calculated as a metal, without LO–TO splitting, so if the real crystal has a gap, the top of each band of modes may be too low.", "The forces are those of its calculated ferromagnetic order at 0 K.", "The dispersion's lines are in the reciprocal axes of the conventional cell, and run from Γ up to the wave that doubles the primitive cell. A point with * is interpolated, which is least sure for the lowest branches, and can make a real mode imaginary, or an imaginary one real."]}, "run_times": {"this_property": ["r²SCAN single point, 50 runs (spin-polarised): from 21 s (12 atoms, 768 k-points) to 2.1 min (24 atoms, 384 k-points) on 16 vCPUs (AMD EPYC), summing to 75 min.", "phonopy, phonon spectrum and thermal properties from given force constants (12 atoms): 2 s on 4 vCPUs (AMD EPYC).", "phonopy, phonon spectrum and thermal properties from given force constants (12 atoms): 2 s on 1 vCPU (Intel Xeon).", "phonopy, phonon density of states from given force constants (12 atoms): 1 s on 1 vCPU (Intel Xeon).", "phonopy, phonon dispersion from given force constants (12 atoms): 1 s on 1 vCPU (Intel Xeon).", "Together these used 20 vCPU-hours."]}}